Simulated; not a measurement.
{"formula": "Ag5RhBr12", "space_group": "C2/m", "property": "plasma frequency and Fermi velocity", "method": {"name": "r²SCAN+rVV10", "program": "The DFT code and BoltzTraP2 26.3.1", "known_error": "In our tests on 28 metals, its plasma frequencies missed the measured ones by 13% in the median and were mostly too high, most of all in the magnets Fe and FeSn, at 1.7 and 2.6 times the measured."}, "notes": ["BoltzTraP2 interpolated the bands from 894 irreducible k-points. The sums over the Fermi surface are at 300 K, without spin–orbit coupling. The plasma frequency is Drude's, unscreened. All electrons are taken to have one mean free path λ, which isn't calculated. Correlations that make electrons heavier are left out.", "These are the figures of the magnetic order that is given, and can change much with that order.", "The remaining notes are on the crystal's structure and ground state.", "Without a U, r²SCAN+rVV10 can turn an insulating oxide or halide with moments into a metal.", "r²SCAN+rVV10 can give a metal moments that are too large, or that the real one lacks, and can choose the wrong order."], "caution": "The crystal's structure or ground state is in some doubt; see the notes after the results.", "values": {"plasma_frequency_eV": 0.95, "rms_fermi_velocity_1e5_m_per_s": 1.15, "resistivity_times_mean_free_path_1e-16_ohm_m2": 68.9, "lowest_plasma_frequency_eV": 0.77, "highest_plasma_frequency_eV": 1.11, "resistivity_times_mean_free_path_along_best_axis_1e-16_ohm_m2": 53.1, "resistivity_times_mean_free_path_along_worst_axis_1e-16_ohm_m2": 94.9, "spin_polarisation_of_current_percent": -75}, "structure": {"cell": {"a": 6.675, "b": 11.935, "c": 12.072, "beta": 99.8}, "sites": [["Ag", "2a", 0, 0, 0], ["Ag", "4g", 0, 0.3306, 0], ["Ag", "4h", 0, 0.1647, 0.5], ["Rh", "2d", 0, 0.5, 0.5], ["Br", "4i", 0.1633, 0, 0.3735], ["Br", "4i", 0.2706, 0, 0.8708], ["Br", "8j", 0.1191, 0.3527, 0.3807], ["Br", "8j", 0.2284, 0.1684, 0.132]], "relaxed_in": "r²SCAN+rVV10", "starting_structure": "a calculated one from the Alexandria database"}, "ground_state": {"method": "r²SCAN+rVV10", "program": "dft", "energy_above_hull_meV_per_atom": 35, "magnetic_order": "ferromagnetic", "kind_of_order_is_decided_in_this_method": false}, "notes_on_the_results": {"notes": ["The plasma frequency is 1.11 eV at 2° from the normal to the bc plane, 0.94 along b and 0.77 at 2° from c, with a root mean square of 0.95.", "The resistivity times λ is 53.1 × 10⁻¹⁶ Ω m² at 3° from the normal to the bc plane, 70.6 along b and 94.9 at 3° from c, with a harmonic mean of 68.9.", "The mean plasma frequency is 0.34 eV for the majority spin and 0.89 eV for the minority spin, which add in squares. In these sums the two spins have 0.12 and 0.56 states per eV and atom, with root-mean-square velocities of 0.96 and 1.19 × 10⁵ m/s. With one relaxation time, the current's spin polarisation is 75%, in favour of the minority spin.", "The remaining notes are on the crystal's structure and ground state.", "The magnetic order is undecided, since the lowest states are too close to rank with confidence."]}, "run_times": {"this_property": ["r²SCAN+rVV10 single point with band energies, 10 runs (18 atoms, 240 k-points, spin-polarised): from 73 s (bands at 60 k-points) to 3.1 min (bands at 320 k-points) on 16 vCPUs (Intel Xeon), summing to 19 min.", "BoltzTraP2, band interpolation and Boltzmann transport, 4 runs (18 atoms): from 3 s (18 bands, 140 irreducible k-points) to 6 s (18 bands, 894 irreducible k-points) on 4 vCPUs (AMD EPYC), summing to 17 s.", "Together these used 5.1 vCPU-hours."]}}